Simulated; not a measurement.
{"formula": "YCuIn4", "space_group": "Cmcm", "property": "electric field gradients and quadrupole couplings", "method": {"name": "r²SCAN", "program": "dft", "known_error": "In our tests on 74 crystals, 83 quadrupole couplings of various elements lay typically 10% from the measured ones, and within 25% four times in five, though small ones can be far off."}, "notes": ["The gradients are for atoms at rest. Vzz is the tensor's principal value of largest size. A coupling is the size of eQVzz/h, for the isotope's tabulated quadrupole moment Q (Stone, IAEA, INDC(NDS)-0833, 2021). A site's number counts its element's sites in the structure's order.", "Spin–orbit coupling is left out, which can move the gradients at and beside In. In our tests it moved some heavy elements' by next to nothing, and Bi's in Bi₂Se₃ by over half."], "caution": "Some of these results are doubtful; see the notes after them.", "structure": {"cell": {"a": 4.385, "b": 16.758, "c": 7.35}, "sites": [["Y", "4c", 0, 0.3828, 0.25], ["Cu", "4c", 0, 0.7291, 0.25], ["In", "4a", 0, 0, 0], ["In", "4c", 0, 0.5716, 0.25], ["In", "8f", 0, 0.1845, 0.0469]], "relaxed_in": "r²SCAN", "starting_structure": "a calculated one from the Alexandria database"}, "values": {"sites": {"Y": {"Vzz_1e21_V_per_m2": 2.89, "asymmetry": 0.28}, "Cu": {"Vzz_1e21_V_per_m2": -0.71, "asymmetry": 0.08, "Vzz_axis": "along b (towards a neighbouring In)", "isotope": "63Cu", "quadrupole_coupling_size_MHz": 3.8, "highest_NQR_line_MHz": 1.9}, "In1": {"Vzz_1e21_V_per_m2": 7.56, "asymmetry": 0.39, "isotope": "115In", "quadrupole_coupling_size_MHz": 141, "highest_NQR_line_MHz": 23.2}, "In2": {"Vzz_1e21_V_per_m2": -11.3, "asymmetry": 0.33, "isotope": "115In", "quadrupole_coupling_size_MHz": 211, "highest_NQR_line_MHz": 34.9}, "In3": {"Vzz_1e21_V_per_m2": 6.97, "asymmetry": 0.93, "isotope": "115In", "quadrupole_coupling_size_MHz": 130, "highest_NQR_line_MHz": 20.1}}}, "ground_state": {"method": "r²SCAN", "program": "dft", "energy_above_hull_meV_per_atom": 60, "magnetic_order": "none"}, "notes_on_the_results": {"notes": ["At Cu, a coarser mesh of k-points changes the gradient by 10%.", "By Löwdin's projections, Cu's d orbitals hold 9.74 electrons, and dxy + dx²−y² − (dxz + dyz)/2 − dz² is +0.01, with z along the axis of Vzz. These counts move charge from anions to cations, so they compare only between sites with like neighbours, and to about 0.03 electron. A positive imbalance makes Vzz more positive, but uneven p orbitals, which aren't counted, often outweigh it.", "At Y, In1, In2 and In3, a coarser mesh of k-points may change the gradient by up to a quarter, or by 0.04 × 10²¹ V/m² where it is small.", "Where the asymmetry is near 1, Vzz's sign and axis say little."]}, "run_times": {"this_property": ["r²SCAN single point with electric field gradients, 2 runs (12 atoms): 13 s (360 k-points) and 19 s (756 k-points) on 16 vCPUs (AMD EPYC).", "r²SCAN single point (12 atoms, 360 k-points): 17 s on 16 vCPUs (AMD EPYC).", "Together these used 13 vCPU-minutes."]}}